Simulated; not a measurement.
{"title": "Selective deposition: a molecule's loss from a full layer of hexyne [3-hexyne] on TiN(111), with a full layer of O in the places of the next N, and H on one O in three, by H₂O [water]", "notation": "A star marks what is bound to the surface. Where an atom or a bond is called the face's, it may be the layer's.", "scope": "Only a few sorts of loss were searched, and “the by-product” is whatever leaves the layer. The co-reactant has to react within the layer. Any that splits elsewhere on the metal and diffuses in is left out. No other isomer of what leaves was searched.", "series": [{"series": "Selective deposition: a molecule's loss from a layer of hexyne [3-hexyne] on each surface, by H₂O [water]", "what_changes": "the surface"}, {"series": "Selective deposition: a molecule's loss from a layer of each inhibitor on TiN(111), with a full layer of O in the places of the next N, and H on one O in three, by H₂O [water]", "what_changes": "the inhibitor"}, {"series": "Selective deposition: a molecule's loss from a layer of hexyne [3-hexyne] on TiN(111), with a full layer of O in the places of the next N, and H on one O in three, by each co-reactant", "what_changes": "the co-reactant"}], "method": {"slab": "The slab was cut from the bulk crystal, with 7 atomic layers, of which 4 are Ti. The lowest 3 are held at the bulk's places. A held layer of O covers its back. Its pattern was then repeated in a wider cell. It carries a layer of C₆H₁₁ from hexyne, held by C–O bonds, in place of some of the face's H (hexyne + H* → C₆H₁₁*), with 5 in the cell, or 3.1 per nm². Learned potentials proposed that packing, and it's full by our own criterion. For each sort of loss up to three molecules were tried, from the half that the potential finds better held (or the nearest pairs, for a disulfide), and the easiest is given. A weaker one may go sooner, and the last ones later. For this record DFT relaxed all but the 84 held atoms of the slab's 276 (Ti₈₄C₃₀H₅₇N₆₃O₄₂), in a periodic cell of 13.69 by 13.69 Å at 120° (1.62 nm²) that is 30 Å high.", "dft": "Plane-wave PAW DFT, with a cutoff of 540 eV (around which the plane waves fade out), a 2×2 mesh of k-points shifted from Γ by 0.5 and 0.5 of a step, Gaussian smearing of 0.2 eV and a dipole correction. Each gas is one molecule in a box, at the same cutoff. Structures were converged on r²SCAN+rVV10's own forces, to 0.03 eV/Å unless a doubt says otherwise, by our optimiser, in which a learned potential only chooses the next point. Each energy is then a single point with a search for lower electronic states, magnetic ones included. The values in optB88-vdW, rev-vdW-DF2 and RPBE are such single points on r²SCAN+rVV10's structures, and not those methods' own minima or saddles. RPBE has no dispersion term, so can put a state that dispersion binds, as it does a large adsorbed molecule, far too high.", "search_for_poses": "The bound state is the lowest unreacted one that the searches for reactions met, so only places near the reacting sites were tried.", "search_for_reactions": "The sorts of reaction were chosen by rule, from the molecule's groups and the face's sites. Each was searched with the potential PET-MAD (PET-MAD-S 1.6, learned from r²SCAN without spin), with D3(BJ) added, from many docked starts at a few sites of each kind, by climbing from half-made bonds and by driving them. DFT followed the likeliest paths of the likeliest sorts, going by their tops and by how firmly their products are held. A product is its own path's, where one was joined, and a lower one may lie at another site. A saddle has a negative curvature in DFT, and was followed down on both sides. No barrier was searched for between the gas, the bound state and a path's own start. A lower path, or another reaction altogether, may exist.", "warnings": "The optimiser's points go through the program's interface for dynamics, which can warn of a trajectory's energy whenever the search jumps to an unrelated structure. A real change of electronic state at a given structure shows against its single point, and is then listed as a doubt.", "states": "All of these are r²SCAN+rVV10's, unless a key names another method. An atom's number is its place in the cell, and a bonded neighbour is any atom within about 1.3 times the sum of the covalent radii, which at a saddle can be a mere contact. Energies count from the surface before the step, with any arriving gas far away. An imaginary wavenumber is from DFT's curvature along a direction that the optimiser's model gave, so its size is a lower limit. Where a molecule has no bound empty level, its LUMO is a state of its box. The dipole is the whole cell's, and is positive where its positive end is on top. Positions are those of the molecule and the atoms that hold it, with the vacuum along +z."}, "known_errors": ["This method's transition states missed our check against measurements: r²SCAN+rVV10 put 18 of 19, mostly of small molecules on silicon and metals, lower against the gas than experiments do, and was off by 0.38 eV on average (76% of their mean size, or 3.7 decades in a rate at 250 °C), and rev-vdW-DF2 by 0.30 eV (59%). A second check judged r²SCAN+rVV10's mean errors by pass marks that we fixed beforehand. Its measurements are mostly of small molecules, and its desorptions mostly of weakly bound ones, near 200 K. The 55 free-energy barriers to desorption from metals were 22% off, mostly too high, which passes, but is no better than guessing one value for all (rev-vdW-DF2 was 30% off, mostly too low, and misses). Without Au and Ag r²SCAN+rVV10's error is 32%, which would miss. The 31 on bare oxides and graphite were 18% off, which passes (rev-vdW-DF2 was 29% off, and misses). The 20 prefactors of desorption were 1.5 decades off, mostly too high, which only just passes, but is no better than guessing one value for all. The 16 free-energy barriers to a first reaction on metals were 26% off, mostly too low, which misses (rev-vdW-DF2 was 26% off, mostly too low, and misses). The 14 free-energy barriers to a layer's decomposition on metals were 51% off, mostly too high, which misses, and is no better than guessing one value for all (rev-vdW-DF2 was 50% off, and misses). The worst was four times too high, in a perfect layer that left its fragments no free site, and 3 more layers gave no value. The 10 chances that a precursor reacts at a collision were 4.2 decades off, too high in 8, which misses, and is no better than guessing one value for all (rev-vdW-DF2 was 4.0 decades off, too high in 8, and misses). About half of those references are our estimates from the dose that saturates a face, whereas the calculation is for its best site. The 12 chances that H₂ or CH₄ reacts at a collision with a metal were 1.6 decades off, too high in 12, which passes (rev-vdW-DF2 was 1.0 decades off, too high in 10, and passes). The 43 full layers' densities were 27% off, which misses. On metals the outcome was right for 42 of 43 molecules that react on heating, and 18 of 27 that leave whole, which misses. Another 5 of its slowest cases hadn't ended. No rate was checked for a precursor of Mo, Ru or Hf, on a native oxide, or for any precursor on a layer.", "Outside the rates, energies are electronic ones, extrapolated to no smearing, with no zero-point, thermal or entropy terms and no spin–orbit coupling. They hold for this slab and coverage, and the slab's size wasn't varied for this case.", "The layer is one small, perfect patch, and its neighbours' rearranging adds noise to every energy. A molecule beside a gap, a step or an earlier loss may go much sooner. One that has made further bonds to the face or to its neighbours, which this layer leaves out, may go much later.", "These are calculated steps on ideal slabs, and no forecast of whether or where a film grows, even where the methods agree. A rule that we built on such steps called 22 of 50 published cases of selective deposition rightly (44%), where always saying “no selectivity” gets 25.", "Our oxidised TiN ends in a closed, ordered layer, in which each O is bonded to three Ti, with no terminal OH or open Ti. In r²SCAN+rVV10 at 250 °C, eight inhibitors reacted 3 to 26 decades more slowly on it than on our amorphous TiO₂, so a real, disordered oxide on TiN may be far more reactive."], "doubts": ["The full, ordered layer is an idealised ending.", "The C₆H₁₂O that leaves is the enol. The ketone wasn't searched, and may leave sooner.", "Some of these results are doubtful; see the notes after them."], "binding": {"reference": "The binding counts from another form of the surface, 0.09 eV below the prepared one in r²SCAN+rVV10, which was met in this search, so that the surface's own rearrangement isn't taken for binding. “The surface alone” below is that form, whose levels and dipole can differ from the prepared one's.", "value": {"quantity": "adsorption energy, which is negative where it binds. With its sign turned it's the barrier to desorption, if none lies in the way of adsorption", "eV": {"r²SCAN+rVV10": -0.74, "optB88-vdW": -0.69, "rev-vdW-DF2": -0.63, "RPBE": 0.03}, "agreement": "The slab's 3 methods with dispersion agree on the sign, and span 0.11 eV, or 15% of r²SCAN+rVV10's value."}, "held_by": "1 hydrogen bond between its O and the face's H and 1 hydrogen bond between its H and the face's O", "shortest_distances_Å": {"its O to the face's H": 1.66, "its H to the face's O": 1.89}, "states": {"the surface alone": {"bonded_neighbours_Å": {"H156": "O153 0.97", "O157": "Ti134 1.96, Ti141 1.97, Ti128 1.98"}, "bader_charges_e": {"H156": 0.61, "O157": -1.22}, "work_function_eV": 3.5, "dipole_e_Å": 2.17}, "the free molecule": {"bonded_neighbours_Å": {"O277": "H278 0.96, H279 0.96", "H279": "O277 0.96"}, "bader_charges_e": {"O277": -1.13, "H279": 0.57}, "homo_lumo_gap_eV": {"r²SCAN+rVV10": 7.22}}, "the bound molecule": {"bonded_neighbours_Å": {"H156": "O153 1.00", "O157": "Ti141 1.98, Ti128 2.00, Ti134 2.00", "O277": "H278 0.97, H279 0.98", "H279": "O277 0.98"}, "bader_charges_e": {"H156": 0.65, "O157": -1.26, "O277": -1.2, "H279": 0.61, "sum over the atoms from the gas": 0.01}, "work_function_eV": 3.62, "dipole_e_Å": 2.07}}, "vibrations": {"method": "r²SCAN+rVV10, harmonic, with imaginary wavenumbers written as negative", "moving_atoms": "H3O2", "zero_point_energy_less_the_reactants_eV": 0.09, "wavenumbers_per_cm": [3706, 3530, 2878, 1632, 1076, 954, 631, 516, 474, 411, 402, 297, 211, 171, 135]}, "positions_Å": "Ti128 6.22 8.44 14.25; Ti134 9.15 7.96 14.23; Ti141 8.08 10.69 14.24; O153 8.78 6.21 15.36; H156 8.57 6.45 16.32; O157 7.82 9.03 15.28; O277 7.79 7.34 17.48; H278 6.92 6.95 17.33; H279 7.75 8.16 16.96"}, "reactions": [{"sort": "the group's replacement by the co-reactant", "equation": "C₆H₁₁O* + H₂O → C₆H₁₂O + OH*", "reacting_bonds": {"where_the_path's_search_began": "at a Ti atom bonded to three N and three O, with its proton passed on by an OH bonded to three Ti, for the third molecule that was tried", "bonds_to_form": ["H155–O158", "H278–O151"], "bonds_to_break": ["O277–H278", "O151–H155"], "pairs_that_the_search_drew_together": ["O277–Ti131"], "bonds_free_to_break_or_stay": ["O158–Ti131", "O158–Ti135", "O158–Ti142"]}, "outcome": "Two saddles were found on the path.", "reference": "Its energies count from another form of the surface, 0.09 eV below the prepared one in r²SCAN+rVV10.", "values": [{"quantity": "barrier, from the bound molecule to the highest saddle", "eV": {"r²SCAN+rVV10": 2.17, "optB88-vdW": 2.09, "rev-vdW-DF2": 2.05, "RPBE": 1.74}, "agreement": "The slab's 3 methods with dispersion span 0.12 eV, or 6% of r²SCAN+rVV10's value."}, {"quantity": "energy of the highest saddle, from the reactants apart", "eV": {"r²SCAN+rVV10": 1.44, "optB88-vdW": 1.39, "rev-vdW-DF2": 1.42, "RPBE": 1.77}, "agreement": "The slab's 3 methods with dispersion agree on the sign, and span 0.05 eV, or 3% of r²SCAN+rVV10's value. RPBE, without dispersion, has the same sign as r²SCAN+rVV10."}, {"quantity": "reaction energy with all the products on the surface, from the reactants apart", "eV": {"r²SCAN+rVV10": -0.62, "optB88-vdW": -0.58, "rev-vdW-DF2": -0.58, "RPBE": -0.95}, "agreement": "The slab's 3 methods with dispersion agree on the sign, and span 0.04 eV, or 6% of r²SCAN+rVV10's value. RPBE, without dispersion, has the same sign as r²SCAN+rVV10."}, {"quantity": "reaction energy with the by-product in the gas, from the reactants apart", "eV": {"r²SCAN+rVV10": 0.39, "optB88-vdW": 0.65, "rev-vdW-DF2": 0.37, "RPBE": -1.24}, "agreement": "The slab's 3 methods with dispersion agree on the sign, and span 0.28 eV, or 72% of r²SCAN+rVV10's value. RPBE, without dispersion, has the opposite sign to r²SCAN+rVV10."}, {"quantity": "desorption energy of the by-product, which includes the surface's relaxation afterwards, with no barrier searched for", "eV": {"r²SCAN+rVV10": 1.01, "optB88-vdW": 1.23, "rev-vdW-DF2": 0.95, "RPBE": -0.3}, "agreement": "The slab's 3 methods with dispersion agree on the sign, and span 0.28 eV, or 28% of r²SCAN+rVV10's value. RPBE, without dispersion, has the opposite sign to r²SCAN+rVV10."}], "notes": ["The search met a form of the surface 0.09 eV below the one that it began from, and energies count from the lower. A state that doesn't share that form may be too high by about as much.", "Where two minima follow each other on the path, the saddle between them wasn't located. They can differ in conformation or in bonding."], "states": [{"state": "the path's start", "is": "a minimum", "energy_eV": -0.49, "lengths_Å": {"H155–O158": 3.19, "H278–O151": 2.67, "O277–H278": 0.98, "O151–H155": 1.0, "O277–Ti131": 3.89, "O158–Ti131": 2.18, "O158–Ti135": 2.16, "O158–Ti142": 2.18}}, {"state": "saddle 1", "is": "a saddle", "energy_eV": 1.44, "lengths_Å": {"H155–O158": 1.17, "H278–O151": 2.94, "O277–H278": 0.97, "O151–H155": 1.31, "O277–Ti131": 4.13, "O158–Ti131": 2.25, "O158–Ti135": 2.9, "O158–Ti142": 2.31}, "angles_deg": {"O151–H155–O158": 154, "Ti131–O158–H155": 66, "Ti135–O158–H155": 139, "Ti142–O158–H155": 100, "O277–H278–O151": 84, "H155–O151–H278": 103}, "imaginary_wavenumber_per_cm": 1008, "bonded_neighbours_Å": {"Ti131": "O170 1.96, O151 2.06, O158 2.25, N109 2.01, N114 2.06, N121 2.13, H155 2.07", "Ti135": "O166 1.96, O154 1.97, N123 1.99, N106 2.11, N114 2.12", "Ti142": "O148 1.95, O164 1.96, O158 2.31, N119 2.06, N121 2.11, N106 2.15", "O151": "Ti139 2.04, Ti131 2.06, Ti141 2.12", "H155": "O158 1.17, Ti131 2.07", "O158": "H155 1.17, C195 1.44, Ti131 2.25, Ti142 2.31", "O277": "H279 0.97, H278 0.97", "H278": "O277 0.97"}, "bader_charges_e": {"Ti131": 1.88, "Ti135": 1.89, "Ti142": 1.95, "O151": -1.3, "H155": 0.61, "O158": -1.27, "O277": -1.2, "H278": 0.6}, "work_function_eV": 3.82, "dipole_e_Å": 1.88}, {"state": "intermediate 1", "is": "a minimum", "energy_eV": 1.23, "lengths_Å": {"H155–O158": 1.0, "H278–O151": 2.92, "O277–H278": 0.97, "O151–H155": 2.4, "O277–Ti131": 3.96, "O158–Ti131": 2.41, "O158–Ti135": 3.01, "O158–Ti142": 2.47}}, {"state": "intermediate 2", "is": "a minimum", "energy_eV": 0.76, "lengths_Å": {"H155–O158": 0.97, "H278–O151": 2.07, "O277–H278": 0.98, "O151–H155": 5.3, "O277–Ti131": 2.32, "O158–Ti131": 4.74, "O158–Ti135": 3.79, "O158–Ti142": 3.77}, "other_bonds_since_the_reactants": "Ti142–O277 formed"}, {"state": "saddle 2", "is": "a saddle", "energy_eV": 1.06, "lengths_Å": {"H155–O158": 0.97, "H278–O151": 1.31, "O277–H278": 1.2, "O151–H155": 4.94, "O277–Ti131": 2.16, "O158–Ti131": 4.64, "O158–Ti135": 3.79, "O158–Ti142": 3.69}, "angles_deg": {"O151–H155–O158": 61, "Ti131–O158–H155": 116, "Ti135–O158–H155": 109, "Ti142–O158–H155": 74, "O277–H278–O151": 147, "H155–O151–H278": 13}, "imaginary_wavenumber_per_cm": 1273, "bonded_neighbours_Å": {"Ti131": "O170 1.96, O151 2.04, O277 2.16, N109 1.99, N114 2.05, N121 2.14, H278 2.06", "Ti135": "O166 1.96, O154 1.97, N123 1.99, N106 2.11, N114 2.12", "Ti142": "O148 1.97, O164 1.97, O277 2.20, N119 2.03, N121 2.10, N106 2.13", "O151": "Ti139 2.04, Ti131 2.04, Ti141 2.13", "H155": "O158 0.97", "O158": "H155 0.97, C195 1.38", "O277": "H279 1.00, H278 1.20, Ti131 2.16, Ti142 2.20", "H278": "O277 1.20, Ti131 2.06"}, "bader_charges_e": {"Ti131": 1.9, "Ti135": 1.92, "Ti142": 1.97, "O151": -1.29, "H155": 0.61, "O158": -1.19, "O277": -1.35, "H278": 0.62}, "work_function_eV": 3.43, "dipole_e_Å": 2.23}, {"state": "the path's end", "is": "a minimum", "energy_eV": -0.62, "lengths_Å": {"H155–O158": 0.97, "H278–O151": 0.97, "O277–H278": 3.26, "O151–H155": 4.92, "O277–Ti131": 2.09, "O158–Ti131": 4.46, "O158–Ti135": 3.96, "O158–Ti142": 3.68}, "bonded_neighbours_Å": {"Ti131": "O170 1.96, O277 2.09, O151 2.11, N114 2.05, N109 2.06, N121 2.12", "Ti135": "O166 1.97, O154 1.99, O277 2.10, N123 2.05, N106 2.11, N114 2.12", "Ti142": "O164 1.97, O148 1.97, O277 2.11, N119 2.05, N121 2.10, N106 2.12", "O151": "H278 0.97, Ti131 2.11, Ti139 2.11, Ti141 2.13", "H155": "O158 0.97", "O158": "H155 0.97, C195 1.38", "O277": "H279 0.99, Ti131 2.09, Ti135 2.10, Ti142 2.11", "H278": "O151 0.97"}, "bader_charges_e": {"Ti131": 1.95, "Ti135": 1.99, "Ti142": 2.0, "O151": -1.32, "H155": 0.61, "O158": -1.19, "O277": -1.35, "H278": 0.61}, "work_function_eV": 3.36, "dipole_e_Å": 2.3, "other_bonds_since_the_reactants": "Ti135–O277 and Ti142–O277 formed"}, {"state": "the surface after the step", "is": "a minimum", "lengths_Å": {"H278–O151": 0.97, "O277–H278": 3.28, "O277–Ti131": 2.12}, "bonded_neighbours_Å": {"Ti131": "O170 1.96, O151 2.12, O277 2.12, N109 2.05, N114 2.05, N121 2.11", "Ti135": "O166 1.97, O154 1.99, O277 2.13, N123 2.04, N106 2.11, N114 2.12", "Ti142": "O148 1.95, O164 1.96, O277 2.13, N119 2.04, N121 2.11, N106 2.12", "O151": "H278 0.97, Ti139 2.11, Ti131 2.12, Ti141 2.13", "O277": "H279 0.96, Ti131 2.12, Ti135 2.13, Ti142 2.13", "H278": "O151 0.97"}, "bader_charges_e": {"Ti131": 1.94, "Ti135": 1.98, "Ti142": 2.0, "O151": -1.32, "O277": -1.31, "H278": 0.61}, "work_function_eV": 3.48, "dipole_e_Å": 2.19, "other_bonds_since_the_reactants": "Ti135–O277 and Ti142–O277 formed"}, {"state": "the leaving gas", "is": "a molecule of C₆H₁₂O", "lengths_Å": {"H155–O158": 0.96}, "bonded_neighbours_Å": {"H155": "O158 0.96", "O158": "H155 0.96, C195 1.37"}, "bader_charges_e": {"H155": 0.57, "O158": -1.15}, "homo_lumo_gap_eV": {"r²SCAN+rVV10": 5.05}}], "positions_Å": {"saddle 1": "N106 0.64 11.29 13.08; N109 -4.25 9.60 13.04; N114 -1.29 9.03 13.06; N119 -0.32 14.12 13.08; N121 -2.26 11.85 13.08; N123 1.63 8.46 13.05; Ti131 -2.66 10.08 14.19; Ti135 0.41 9.52 14.22; Ti139 -3.56 13.00 14.23; Ti141 -5.55 10.73 14.29; Ti142 -0.66 12.50 14.30; O148 0.98 12.95 15.26; O151 -3.81 11.32 15.35; O154 0.01 7.89 15.24; H155 -2.61 11.29 15.85; O158 -1.47 11.00 15.86; O164 -1.96 13.60 15.27; O166 1.94 10.17 15.26; O170 -2.94 8.45 15.24; H192 -1.40 12.87 17.59; C193 0.34 8.98 18.14; C194 -1.07 9.40 17.70; C195 -1.22 10.82 17.27; C196 -1.24 11.90 18.05; C197 -1.07 11.82 19.54; C198 0.34 12.13 20.04; H199 1.09 9.26 17.40; H200 0.37 7.89 18.25; H201 0.61 9.43 19.09; H202 -1.78 9.24 18.52; H203 -1.41 8.76 16.90; H204 -1.78 12.51 20.01; H205 -1.36 10.82 19.88; H206 1.08 11.51 19.54; H207 0.40 11.96 21.12; H208 0.60 13.17 19.86; O277 -4.73 9.73 17.74; H278 -5.24 9.35 17.01; H279 -4.37 10.53 17.34", "the surface after the step": "N106 0.65 11.29 13.06; N109 -4.24 9.60 13.06; N114 -1.30 9.04 13.06; N119 -0.32 14.13 13.06; N121 -2.27 11.84 13.07; N123 1.64 8.45 13.05; Ti131 -2.62 10.10 14.21; Ti135 0.39 9.56 14.24; Ti139 -3.53 13.01 14.21; Ti141 -5.62 10.70 14.23; Ti142 -0.64 12.49 14.24; O148 0.99 12.94 15.23; O151 -3.92 11.30 15.38; O154 0.01 7.90 15.26; O164 -1.94 13.54 15.27; O166 1.96 10.18 15.25; O170 -2.93 8.48 15.26; O277 -0.97 10.72 15.39; H278 -4.03 11.43 16.33; H279 -0.92 10.68 16.35"}}, {"sort": "the group's removal with the co-reactant", "equation": "C₆H₁₁* + H₂O → C₆H₁₂O + H*", "reacting_bonds": {"where_the_product's_search_began": "with its proton passed on by an OH bonded to three Ti, for the first molecule that was tried", "bonds_to_form": ["C212–O277", "H278–O151", "H155–O162"], "bonds_to_break": ["O277–H278", "C212–O162", "O151–H155"]}, "outcome": "No path for this step was found, so the barrier is unknown. The search ended thus: “The search hadn't ended after 540 DFT calculations.” The product is the lowest that a separate search with the potential found, relaxed by DFT.", "reference": "Its energies count from another form of the surface, 0.09 eV below the prepared one in r²SCAN+rVV10.", "values": [{"quantity": "reaction energy with the by-product in the gas, from the reactants apart", "eV": {"r²SCAN+rVV10": 0.09, "optB88-vdW": 0.31, "rev-vdW-DF2": 0.05, "RPBE": -1.68}, "agreement": "The slab's 3 methods with dispersion agree on the sign, and span 0.26 eV, about a value near zero. RPBE, without dispersion, has the opposite sign to r²SCAN+rVV10."}], "notes": ["The search met a form of the surface 0.09 eV below the one that it began from, and energies count from the lower. A state that doesn't share that form may be too high by about as much."], "states": [{"state": "the surface after the step", "is": "a minimum", "lengths_Å": {"H278–O151": 0.97, "H155–O162": 0.96, "O151–H155": 3.19}, "bonded_neighbours_Å": {"O151": "H278 0.97, Ti131 2.11, Ti139 2.12, Ti141 2.13", "H155": "O162 0.96", "O162": "H155 0.96, Ti139 2.13, Ti146 2.13, Ti133 2.14", "H278": "O151 0.97"}, "bader_charges_e": {"O151": -1.32, "H155": 0.6, "O162": -1.31, "H278": 0.61}, "work_function_eV": 3.48, "dipole_e_Å": 2.19}]}], "notes_on_the_results": {"doubts": ["The layer is crowded, in that its weakest molecule gains up to 0.3 eV less than a lone one in r²SCAN+rVV10. Any one molecule's loss can relieve that, so a fast loss may only thin the layer."]}, "run_times": ["r²SCAN+rVV10 relaxation, with the learned potential PET-MAD choosing the steps, 9 runs (276 to 279 atoms): 173 to 701 s each on 32 vCPUs (AMD EPYC, Intel Xeon).", "r²SCAN+rVV10 single point, with a search for lower electronic states, 17 runs (260 to 279 atoms): 968 to 3,271 s each on 32 vCPUs (AMD EPYC, Intel Xeon).", "r²SCAN+rVV10 relaxation of a molecule in the DFT code, with the learned potential PET-MAD choosing the steps, 3 runs (3 to 19 atoms): 14 to 31 s each on 8 vCPUs (AMD EPYC).", "r²SCAN+rVV10 single point of a molecule in the DFT code, with a search for lower electronic states, 3 runs (3 to 19 atoms): 15 to 53 s each on 8 vCPUs (AMD EPYC).", "search for the step's paths with the learned potential PET-MAD and D3(BJ), 2 runs (279 atoms): 7,615 to 22,561 s each on 32 vCPUs (Intel Xeon).", "r²SCAN+rVV10 search for saddles and their ends in the DFT code, with the learned potential PET-MAD choosing the steps, 2 runs (279 atoms): 2,645 to 35,751 s each on 32 vCPUs (AMD EPYC).", "search for the lowest product with the learned potential PET-MAD and D3(BJ) (279 atoms): 1,319 s on 32 vCPUs (AMD EPYC).", "r²SCAN+rVV10 relaxation, with the learned potential PET-MAD choosing the steps, 2 runs (260 atoms): 379 to 634 s each on 16 vCPUs (AMD EPYC, Intel Xeon).", "a run of the DFT code that needed more memory (260 atoms): 1,808 s on 16 vCPUs (AMD EPYC).", "r²SCAN+rVV10 search near a path's top in the DFT code, with the learned potential PET-MAD choosing the steps (279 atoms): 1,874 s on 32 vCPUs (AMD EPYC).", "rev-vdW-DF2 single point, with a search for lower electronic states, 4 runs (276 to 279 atoms): 622 to 1,159 s each on 32 vCPUs (AMD EPYC, Intel Xeon).", "optB88-vdW single point, with a search for lower electronic states, 4 runs (276 to 279 atoms): 653 to 801 s each on 32 vCPUs (AMD EPYC, Intel Xeon).", "RPBE single point, with a search for lower electronic states, 4 runs (276 to 279 atoms): 489 to 1,086 s each on 32 vCPUs (AMD EPYC, Intel Xeon).", "anneals by molecular dynamics, and relaxations with a learned potential, and not DFT, 2 runs (260 atoms): 32 to 85 s each on one shared H100.", "rev-vdW-DF2 single point of a molecule in the DFT code, with a search for lower electronic states, 3 runs (3 to 19 atoms): 9 to 59 s each on 8 vCPUs (AMD EPYC, Intel Xeon).", "optB88-vdW single point of a molecule in the DFT code, with a search for lower electronic states, 3 runs (3 to 19 atoms): 16 to 56 s each on 8 vCPUs (AMD EPYC, Intel Xeon).", "RPBE single point of a molecule in the DFT code, with a search for lower electronic states, 3 runs (3 to 19 atoms): 6 to 36 s each on 8 vCPUs (AMD EPYC, Intel Xeon).", "rev-vdW-DF2 single point, with a search for lower electronic states (260 atoms): 1,641 s on 16 vCPUs (Intel Xeon).", "optB88-vdW single point, with a search for lower electronic states (260 atoms): 1,213 s on 16 vCPUs (AMD EPYC).", "RPBE single point, with a search for lower electronic states (260 atoms): 1,373 s on 16 vCPUs (Intel Xeon).", "r²SCAN+rVV10 single point, with a search for lower electronic states (260 atoms): 2,835 s on 16 vCPUs (Intel Xeon).", "rev-vdW-DF2 single points on 5 structures in the DFT code, with a search for lower electronic states (279 atoms): 3,053 s on 32 vCPUs (AMD EPYC).", "optB88-vdW single points on 5 structures in the DFT code, with a search for lower electronic states (279 atoms): 3,383 s on 32 vCPUs (Intel Xeon).", "RPBE single points on 5 structures in the DFT code, with a search for lower electronic states (279 atoms): 3,533 s on 32 vCPUs (Intel Xeon).", "r²SCAN+rVV10 force constants by finite differences in the DFT code, 9 runs (276 to 279 atoms): 560 to 4,585 s each on 32 vCPUs (AMD EPYC, Intel Xeon).", "r²SCAN+rVV10 force constants by finite differences in the DFT code, 2 runs (3 to 19 atoms): 57 to 559 s each on 8 vCPUs (AMD EPYC).", "r²SCAN+rVV10 force constants by finite differences in the DFT code (260 atoms): 1,855 s on 16 vCPUs (AMD EPYC)."]}